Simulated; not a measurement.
{"reaction": "ZnI2 + HF → ZnFI + HI", "what": "Exchange of I in zinc diiodide with HF, in the gas", "about": "Each species is calculated as one uncharged molecule in vacuum, in its lowest form found, whatever its form in a real solid, liquid or vapour. Molecules are chosen to fill series, and some have never been made.", "series": ["Exchange of X in ZnX2 with HF, in the gas", "Exchange of I in ZnI2 with a co-reactant, in the gas"], "method": {"program": "The DFT code, in Gaussian basis sets, with all electrons and scalar relativity (X2C).", "structures": "Shapes, conformers and spins were searched with the learned potential OrbMol-v2. The lowest few of each spin were then relaxed in PBE0-D3(BJ), which also gave the harmonic vibrations. That used x2c-TZVPPall on C and H, and the energies' basis on other atoms.", "energies": "Single points on those structures, each with a search for lower electronic states, in x2c-TZVPPall (quadruple zeta from K on) with added diffuse functions, and with no counterpoise correction. Open shells are unrestricted, and so is a singlet where that lowers it. Each species has the spin that is lowest in ωB97M-V, which is the main method. ωB97M(2) is a double hybrid.", "CCSD(T)": "On restricted Hartree–Fock orbitals, in x2c-TZVPPall, plus MP2's change on going to x2c-QZVPPall with added diffuse functions. Hf to Hg instead have cc-pwCVTZ-PP and cc-pwCVQZ-PP, with core potentials. The valence is correlated, with any shells just under it, and the rest is frozen. It isn't extrapolated to a complete basis.", "thermal_terms": "An ideal gas at 1 bar, of rigid rotors with PBE0-D3(BJ)'s unscaled harmonic vibrations. The entropy of modes under about 100 cm⁻¹ is damped by Grimme's formula. Only one conformer counts, so entropies and free energies of floppy molecules are rough. All the methods share these terms, and the spin–orbit shift.", "charges_and_bond_orders": "Intrinsic charges and spin populations come from the DFT code's own form of intrinsic atomic orbitals, and bond orders are Wiberg–Mayer indices in similar orbitals.", "spin_orbit_coupling": "Its shift is that of self-consistent two-component PBE0, in a triple-zeta basis with spin–orbit core potentials on heavy atoms. A light degenerate radical has its first-order lowering instead, and a free F, Cl or Br atom has its hydride's shift plus that lowering (an atom's from the DFT code's built-in PBE atom)."}, "check_against_measurements": "This reaction counts as unchecked, as the check had too few cases like it. On 30 measured exchange enthalpies (nearly all the mean, per ligand, of replacing all of a centre's halides, methyls or hydrides with HF or water), ωB97M-V is off by a mean of 5 kJ/mol (11%), and passes the marks that were set beforehand.", "check_of_the_search": "Of 139 random reactions that were searched again, with 2.5 times the effort and other random starts, 0 of 263 species and 2 of 32 saddles came out over 4 kJ/mol lower. The largest fall in a barrier was 41 kJ/mol (13%). The reaction enthalpies moved by a mean of 0.1 kJ/mol (0.04%). That leaves out 1 whose repeat hadn't ended.", "products_less_reactants": {"enthalpy_at_298_K_kJ_per_mol": {"ωB97M-V": 79.8, "PBE0-D3(BJ)": 88.4, "r²SCAN-D4": 77.2, "ωB97M(2)": 84.5, "CCSD(T)": 83.4}, "agreement": "The 5 values agree on its sign. They span 11 kJ/mol, or 14% of ωB97M-V's.", "its_parts_kJ_per_mol": {"ωB97M-V electronic energy": 88.5, "spin–orbit shift": 0.3, "PBE0-D3(BJ) zero-point energy": -7.5, "heating to 298 K": -1.6}, "PBE0-D3(BJ)_entropy_at_298_K_J_per_mol_K": 13, "ωB97M-V_Gibbs_energy_at_1_bar_kJ_per_mol": {"298 K": 76, "500 K": 73, "700 K": 69}, "D3(BJ)_dispersion's_part_of_PBE0's_value_kJ_per_mol": 3.3}, "barrier": {"path": "One step, in the reactant's spin, in which one molecule of the co-reactant binds to the centre, and passes a hydrogen to the leaving ligand's donor atom. No other mechanism was searched, and one may be faster. Any complex of the two reactants isn't calculated here. Where a Lewis acid meets a base such as NH3 or H2O, the barrier from their complex can be higher by 100 kJ/mol or more.", "search": "It's the lowest found in 16 tries with the learned potential OrbMol-v2, refined in PBE0-D3(BJ). It was followed downhill to both sides in PBE0-D3(BJ) too.", "check_against_measurements": "This kind of step is unchecked, as the check had no such case. A check on 9 measured activation energies (of β-hydride elimination from alkyls of B, Al and Ga, and of the decay of SiH4, Si2H6 and GeH4) missed its marks, as only 5 gave a saddle in PBE0. With ωB97M-V added for such saddles, 9 of the same cases give one, and ωB97M-V is off by a mean of 10 kJ/mol (6.3%), and most on Si2H6, whose saddle lies under its products. Its changes between like molecules are 83% off, and too few are clear for a verdict.", "notes": ["In enthalpy the saddle lies below the separate products, so parting those takes more than this barrier."], "from_the_separate_reactants_to_the_saddle_without_tunnelling": {"enthalpy_at_298_K_kJ_per_mol": {"ωB97M-V": 61.5, "PBE0-D3(BJ)": 61.4, "r²SCAN-D4": 47.3, "ωB97M(2)": 66.0, "CCSD(T)": 62.9}, "agreement": "The 5 values agree on its sign. They span 19 kJ/mol, or 30% of ωB97M-V's.", "its_parts_kJ_per_mol": {"ωB97M-V electronic energy": 72.0, "spin–orbit shift": 0.7, "PBE0-D3(BJ) zero-point energy": -6.3, "heating to 298 K": -4.9}, "PBE0-D3(BJ)_entropy_at_298_K_J_per_mol_K": -112, "ωB97M-V_Gibbs_energy_at_1_bar_kJ_per_mol": {"298 K": 95, "500 K": 118, "700 K": 140}, "D3(BJ)_dispersion's_part_of_PBE0's_value_kJ_per_mol": -4.6}, "saddle_in_PBE0-D3(BJ)": {"imaginary_wavenumber_cm⁻¹": 164, "breaking": [{"bond": "F–H", "length_Å": 1.647, "order": 0.11}, {"bond": "Zn–I", "length_Å": 2.901, "order": 0.15}], "forming": [{"bond": "I–H", "length_Å": 1.673, "order": 0.85}, {"bond": "Zn–F", "length_Å": 1.808, "order": 0.25}], "moving_hydrogen's_intrinsic_charge_e": 0.15, "centre's_intrinsic_charge_e": 1.32, "atoms_Å": "Zn 0.000 0.000 0.000; I 1.678 1.056 1.341; I -2.641 1.126 -0.414; F -0.755 -1.245 -1.072; H -2.117 -0.319 -1.075"}}, "rates": {"method": "Transition-state theory for this one path, with no tunnelling or recrossing, for a free precursor molecule in 100 Pa of the co-reactant. It's capped where the step or its reverse would outrun the collisions of hard spheres 5 Å across. Where the two bind by over about 90 kJ/mol, most of the precursor can be held as their complex, and reacts more slowly than this. It's the forward rate alone, in the high-pressure limit, so a small molecule at a reactor's pressure can be far slower, and a surface far faster. The rates aren't checked against measurements, and an error of 10 kJ/mol changes one 8-fold at 300 °C. The methods share their entropies, whose error can be tenfold too, and isn't in the spread.", "200 °C": {"log10_of_the_rate_per_s": {"ωB97M-V": -2.6, "PBE0-D3(BJ)": -2.6, "r²SCAN-D4": -1.1, "ωB97M(2)": -3.1, "CCSD(T)": -2.8}, "spread_across_methods_in_powers_of_ten": 2.0, "in_ωB97M-V": {"set_by": "the saddle", "ΔH_kJ_per_mol": 61, "log10_of_the_prefactor_of_exp(−ΔH/RT)_per_s": 4.1}}, "300 °C": {"log10_of_the_rate_per_s": {"ωB97M-V": -1.4, "PBE0-D3(BJ)": -1.4, "r²SCAN-D4": -0.1, "ωB97M(2)": -1.8, "CCSD(T)": -1.5}, "spread_across_methods_in_powers_of_ten": 1.7, "in_ωB97M-V": {"set_by": "the saddle", "ΔH_kJ_per_mol": 60, "log10_of_the_prefactor_of_exp(−ΔH/RT)_per_s": 4.1}}, "400 °C": {"log10_of_the_rate_per_s": {"ωB97M-V": -0.5, "PBE0-D3(BJ)": -0.5, "r²SCAN-D4": 0.6, "ωB97M(2)": -0.9, "CCSD(T)": -0.6}, "spread_across_methods_in_powers_of_ten": 1.5, "in_ωB97M-V": {"set_by": "the saddle", "ΔH_kJ_per_mol": 60, "log10_of_the_prefactor_of_exp(−ΔH/RT)_per_s": 4.2}}}, "species": [{"species": "ZnI2", "name": "zinc diiodide", "formula": "I2Zn", "spin": "singlet", "starts_relaxed": {"by the learned potential": 8, "by DFT, until clearly higher": 3}, "in_PBE0-D3(BJ)": {"bonds_to_the_centre": [{"ligand": "I", "count": 2, "distances_Å": {"Zn–I": 2.396}, "bond_order": 0.58, "relaxed_force_constant_N_per_m": 184, "ligand's_intrinsic_charge_e": -0.58}], "angles_degrees": {"I–Zn–I": [180]}, "centre's_charge_e": {"intrinsic": 1.16, "Bader": 0.79}, "dipole_moment_D": 0.0, "highest_filled_level_eV": -7.86, "orbital_gap_eV": 5.98, "zero_point_energy_kJ_per_mol": 3.8, "entropy_at_298_K_J_per_mol_K": 309, "strongest_harmonic_infrared_bands_[cm⁻¹,km/mol]": [[344, 49]], "atoms_Å": "Zn 0.000 0.000 0.000; I 2.240 -0.206 0.824; I -2.240 0.205 -0.824"}}, {"species": "HF", "name": "hydrogen fluoride", "formula": "HF", "smiles": "F", "spin": "singlet"}, {"species": "ZnFI", "name": "fluoroiodozinc", "formula": "FIZn", "spin": "singlet", "starts_relaxed": {"by the learned potential": 8, "by DFT, until clearly higher": 3}, "in_PBE0-D3(BJ)": {"bonds_to_the_centre": [{"ligand": "F", "count": 1, "distances_Å": {"Zn–F": 1.734}, "bond_order": 0.34, "relaxed_force_constant_N_per_m": 406, "ligand's_intrinsic_charge_e": -0.79}, {"ligand": "I", "count": 1, "distances_Å": {"Zn–I": 2.373}, "bond_order": 0.68, "relaxed_force_constant_N_per_m": 198, "ligand's_intrinsic_charge_e": -0.55}], "angles_degrees": {"F–Zn–I": [180]}, "centre's_charge_e": {"intrinsic": 1.34, "Bader": 1.06}, "dipole_moment_D": 1.43, "highest_filled_level_eV": -8.2, "orbital_gap_eV": 6.32, "zero_point_energy_kJ_per_mol": 7.1, "entropy_at_298_K_J_per_mol_K": 289, "strongest_harmonic_infrared_bands_[cm⁻¹,km/mol]": [[118, 34], [254, 3], [694, 106]], "atoms_Å": "Zn 0.000 0.000 0.000; F -1.371 0.521 0.925; I 1.876 -0.713 -1.265"}}, {"species": "HI", "name": "hydrogen iodide", "formula": "HI", "smiles": "I", "spin": "singlet"}], "run_times": ["search over shapes, conformers and spins, with the learned potential OrbMol-v2, 4 runs (2 to 3 atoms): 8 to 10 s each on 4 vCPUs (AMD EPYC, Intel Xeon).", "PBE0-D3(BJ) relaxations and vibrations, in the DFT code, 4 runs (2 to 3 atoms): 4 to 304 s each on 4 vCPUs (AMD EPYC).", "single points in four functionals, with PBE0's charges and bond orders, in the DFT code, 5 runs (2 to 5 atoms): 8 to 108 s each on 4 vCPUs (AMD EPYC).", "PBE0 single points without and with spin–orbit coupling, in the DFT code, 5 runs (2 to 5 atoms): 3 to 11 s each on 4 vCPUs (AMD EPYC).", "CCSD(T) in a triple-zeta basis, and MP2 in a quadruple-zeta one, in the DFT code, 2 runs (3 atoms): 11 to 14 s each on 8 vCPUs (AMD EPYC).", "CCSD(T) in a triple-zeta basis, and MP2 in a quadruple-zeta one, in the DFT code, 2 runs (2 atoms): 3 s each on 4 vCPUs (AMD EPYC).", "search for the saddle point, with the learned potential OrbMol-v2 (5 atoms): 69 s on 4 vCPUs (AMD EPYC).", "PBE0-D3(BJ) saddle search and vibrations, in the DFT code (5 atoms): 738 s on 4 vCPUs (AMD EPYC).", "CCSD(T) in a triple-zeta basis, and MP2 in a quadruple-zeta one, in the DFT code (5 atoms): 41 s on 16 vCPUs (AMD EPYC)."]}